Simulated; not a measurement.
{"formula": "La3NSe2", "space_group": "C2/c", "property": "optical response and colour of a metal", "method": {"name": "r²SCAN+rVV10", "program": "dft", "known_error": "In our tests on 21 metals, its reflectance near 633 nm missed the measured one by 4 percentage points in the median, but by 19 to 28 in copper, TiN and AuAl₂, and in an earlier test by 38 in VN."}, "notes": ["The spectrum is that of independent particles, without local fields or spin–orbit coupling. The free electrons' damping isn't calculated, but taken as 0.1 eV. The transitions between bands are smeared by 0.1 eV, and their lifetimes, which would smooth peaks and dips, are left out.", "A reflectance is a flat surface's at normal incidence, and the colour is that of its mirror reflection in daylight. They and ε are means over polarisations. The film is free-standing and has that mean ε, and the sunlight is AM1.5G. The sphere is far smaller than the wavelength, and a value for a range is a mean over photon energy. The dip is the lowest clear local minimum from 390 to 750 nm, and its place is only rough.", "r²SCAN+rVV10 misplaces the f levels of La, so the transitions from or to them are unreliable.", "The lowest plasmon is taken as the first energy at which ε₁ rises through zero with an ε₂ under 2, or under 5 if that zero is sharp. The strongest peak of energy loss can lie far higher.", "The remaining notes are on the crystal's structure and ground state.", "The crystal's structure is within 0.1 Å of space group Immm."], "structure": {"cell": {"a": 13.361, "b": 5.893, "c": 7.866, "beta": 107.12}, "sites": [["La", "4e", 0, 0.0008, 0.25], ["La", "8f", 0.1344, 0.5, 0.5673], ["N", "4e", 0, 0.4986, 0.25], ["Se", "8f", 0.1782, 0, 0.0892]], "relaxed_in": "r²SCAN+rVV10", "starting_structure": "a calculated one from the Alexandria database"}, "values": {"unscreened_plasma_energy_of_free_electrons_eV": 3.94, "least_unscreened_plasma_energy_over_polarisations_eV": 2.59, "polarisation_of_plasmon_and_onset": "in the direction in which the crystal conducts best", "lowest_plasmon_eV": 1.76, "interband_onset_eV": null, "width_of_clear_window_above_plasmon_eV": 0.07, "reflectance_percent": {"450 nm": 20, "550 nm": 12, "633 nm": 10, "650 nm": 12}, "permittivity_at_633_nm": {"ε1": 1.5, "ε2": 1.9}, "dip_in_reflectance": {"wavelength_nm": 620, "reflectance_percent": 10}, "interband_ε2": {"0.5 eV": 14, "0.75 eV": 8.1, "1 eV": 8.0, "1.25 eV": 4.3, "1.5 eV": 3.0, "2 eV": 1.7, "3 eV": 3.4, "5 eV": 8.1}, "colour_CIELAB": {"L*": 42, "a*": 2, "b*": -16, "C*": 16}, "sunlight_absorbed_by_an_opaque_piece_percent": 58, "daylight_through_a_10_nm_film_percent": 80, "width_of_hyperbolic_range_eV": 0.0, "absorption_of_a_small_sphere_in_water_um2_per_um3": {"400 to 700 nm": 11, "700 to 1350 nm": 26}, "mean_interband_ε2_from_800_to_2500_nm": 7.1}, "ground_state": {"method": "r²SCAN+rVV10", "program": "dft", "energy_above_hull_meV_per_atom": 77, "magnetic_order": "none"}, "notes_on_the_results": {"notes": ["The free electrons' plasma energy is 3.94 eV (4.6 along b, 4.3 along c and 2.6 perpendicular to the bc plane). The plasmon is given for light polarised in the direction in which the crystal conducts best. With the transitions between bands, the lowest plasmon lies at 1.76 eV, where that polarisation's ε₁ rises through zero and ε₂, with the free electrons' part, is 1.3.", "Up to 8 eV, the mean ε₂ of the transitions between bands has local peaks of 9.0 at 4.8 eV and 8.9 at 5.8 eV. For light polarised in the direction in which the crystal conducts best, the ε₂ of the transitions between bands is already over 1 at 0.3 eV, the lowest energy that is looked at, so no onset is given. But it falls under 1 higher up. Counting only energies below 5 eV, it stays there longest from 0.95 eV, and that stretch ends at 1.84 eV. It stays under 1 from the plasmon up to 1.84 eV, which is a clear window of 0.07 eV, less than the transitions are smeared by.", "At 633 nm, depending on the polarisation, the reflectance runs from 7 to 14%, a contrast of 7 points.", "Between 0.5 and 5 eV, a small sphere of it in water absorbs with its most prominent peak at 1.50 eV, where its cross-section for each volume is 60 μm² per μm³ and ε is −3.2 + 1.6i for the polarisation that absorbs most. The sphere's plasmon needs ε₁ near −3.5 and a small ε₂.", "From 6.85 eV to 7.46 eV, ε₁ is negative for one polarisation and positive for another, and that is the widest of several such stretches. But to count as hyperbolic it has to be larger in size than ε₂ in both, and no such range is 0.05 eV wide. Within that stretch it comes nearest at 6.98 eV, where ε is −1.0 + 8.5i perpendicular to the bc plane and 1.2 + 9.5i along b."]}, "run_times": {"this_property": ["r²SCAN+rVV10 single point with independent-particle optics (12 atoms, 240 k-points, 60-point k-mesh for the optics, 227 bands, k·p interpolation between the k-points): 73 s on 16 vCPUs (AMD EPYC)."]}}